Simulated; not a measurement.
{"formula": "CeAgPb", "space_group": "P6_3mc", "property": "Bader charges", "method": {"name": "r²SCAN, with Bader's analysis of the density", "program": "our DFT code", "known_error": "In our tests on over 100 crystals, our DFT code's and VASP's mean charges of an element differed by 0.01 e in the median, and by about 0.3 e at most, in perchlorates, where our DFT code's match a calculation with all the electrons."}, "notes": ["A Bader charge is not an oxidation state: in a salt it's usually smaller, and in an alloy it also counts how the atoms share the space.", "Our own script averages the atoms' charges, and gives any maximum of the density on a bond between two like atoms of a non-metal or metalloid to those atoms.", "Electrons between the atoms, as in an electride, count as an atom's unless the density has a maximum there.", "The values leave out spin–orbit coupling.", "The remaining notes are on the crystal's structure and ground state.", "r²SCAN leaves the 4f electron of trivalent Ce at the Fermi level, which can make an insulator a metal. A partly filled 4f shell has several states in r²SCAN, and a calculation can end in one that is up to 0.1 eV per atom above the lowest.", "r²SCAN can give a metal moments that are too large, or that the real one lacks, and can choose the wrong order."], "caution": "The crystal's structure or ground state is in some doubt; see the notes after the results.", "structure": {"cell": {"a": 4.884, "c": 7.781}, "sites": [["Ce", "2a", 0, 0, 0], ["Ag", "2b", "1/3", "2/3", 0.1944], ["Pb", "2b", "1/3", "2/3", 0.7821]], "relaxed_in": "r²SCAN", "starting_structure": "a calculated one from the Materials Project"}, "values": {"mean_charges_e": {"Ce": 1.44, "Ag": -0.62, "Pb": -0.82}, "mean_basin_volumes_Å3": {"Ce": 23.5, "Ag": 24.7, "Pb": 32.2}}, "ground_state": {"method": "r²SCAN", "program": "our DFT code", "energy_above_hull_meV_per_atom": 0, "magnetic_order": "antiferromagnetic", "kind_of_order_is_decided_in_this_method": false}, "notes_on_the_results": {"notes": ["The remaining notes are on the crystal's structure and ground state.", "The magnetic order is undecided, since the states that were compared may fill their orbitals differently."]}, "run_times": {"this_property": ["Our DFT code, r²SCAN single point with Bader charges (12 atoms, 280 k-points, spin-polarised): 2.2 min on 16 vCPUs (AMD EPYC)."]}}